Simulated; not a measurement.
{"formula": "VOI2", "space_group": "Immm", "property": "band gap", "method": {"name": "HSE06, without phonons or spin–orbit coupling", "program": "dft", "known_error": "In our tests HSE06 left no gap in two magnets that are measured to have one of about 1 eV or more."}, "notes": ["The calculation keeps the crystal's symmetry, so it could miss a gap that needs orbitals or charges to order, or atoms to pair.", "The remaining notes are on the crystal's structure and ground state.", "r²SCAN+U+rVV10 can choose the wrong magnetic order, or give one to a crystal that really has none.", "A U can give moments to a compound with one d electron that really has none, as it does the metal SrVO₃, and VO₂, whose ions really pair."], "caution": "The crystal's structure or ground state is in some doubt; see the notes after the results.", "structure": {"cell": {"a": 3.616, "b": 3.977, "c": 14.048}, "sites": [["V", "2a", 0, 0, 0], ["O", "2b", 0, 0.5, 0.5], ["I", "4j", 0.5, 0, 0.3615]], "relaxed_in": "r²SCAN+U+rVV10 (U = 1 eV on V)", "starting_structure": "a calculated one from the Open Quantum Materials Database"}, "values": {"band_gap_eV": 0.0, "sizes_of_the_largest_moments_within_atomic_spheres_μB": {"V": 1.0, "O": 0.16, "I": 0.1}}, "ground_state": {"method": "r²SCAN+U+rVV10", "program": "dft", "energy_above_hull_meV_per_atom": 90, "band_gap_eV": 0.0, "band_gap_with_spin_orbit_eV": 0.0, "magnetic_order": "antiferromagnetic", "kind_of_order_is_decided_in_this_method": false}, "notes_on_the_results": {"notes": ["The bands touch, cross or nearly do, so any gap is under 0.05 eV.", "The band edges aren't followed once the gap has closed, so how far the bands overlap or have crossed is unknown.", "The remaining notes are on the crystal's structure and ground state.", "The crystal's relaxation began in space group C2/m with 4 atoms in the primitive cell, and ended within 0.03 Å of the higher symmetry of space group Immm.", "The magnetic order is undecided, since the lowest states are too close to rank with confidence.", "The crystal comes out as a metal with its U, which suits insulators: a U favours moments, and an order of charges or orbitals that would open a gap can be missed."]}, "run_times": {"this_property": ["HSE06 single point with band energies, 4 runs (8 atoms, 96 k-points, spin-polarised): from 23 s (bands at 5 k-points) to 2.2 min (bands at 16 k-points) on 16 vCPUs, summing to 4.4 min.", "PBEsol+U single point, 2 runs (8 atoms, 18 k-points, spin-polarised): 5 to 7 s each on 4 vCPUs (Intel Xeon).", "PBEsol+U search for the lowest filling of the orbitals (8 atoms, 18 k-points, spin-polarised, light settings): 12 s on 4 vCPUs (Intel Xeon).", "Together these used 73 vCPU-minutes."]}}